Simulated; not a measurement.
{"formula": "Pb4O(BO3)(PO4)", "space_group": "P2_1/c", "property": "point defect", "of": {"defect": "interstitial H"}, "method": {"name": "HSE06 supercell at one k-point, with the atoms held where r²SCAN left them after a search in PBEsol, and corrected for its size", "program": "VASP 6.6.1, with our DFT code for the band gap and the permittivities, and pydefect 0.10.1 for the correction", "known_error": "Hydrogen's levels were 0.09 eV from measured ones on average in eight semiconductors, though in wide gaps it came out deep where a shallow state is also seen."}, "notes": ["Charges from +3 to −1 were calculated, in a supercell of 112 atoms whose images lie 12.4 Å apart. There, at one mean-value k-point, away from Γ, VASP relaxed 18 defect structures with PBEsol, and then, with r²SCAN, the best at each charge that the defect held. A relaxation stops, often at its first step in the second functional, once it is predicted to gain under 4 meV more in the first or 8 meV in the second, and that gain is counted. One that runs out of steps may have up to 50 meV left. The size correction (after Kumagai and Oba) uses a static permittivity of 20 to 33 by axis.", "Only its likeliest places were calculated, so a lower one may have been missed. Only the nearest neighbours are listed, so longer bonds may be left out.", "In such a compound of Pb, HSE06's gap may be too wide as well as too narrow, and the levels' depths err with it.", "The remaining notes are on the crystal's structure and ground state.", "The gap in r²SCAN is typically 20 to 30% too narrow, by our tests.", "With spin–orbit coupling a gap in r²SCAN is usually too narrow, so it needn't be nearer the real one than the gap without."], "caution": "The crystal's structure or ground state is in some doubt; see the notes after the results.", "values": {"host_band_gap_eV": 3.91, "stable_charges": [1, -1], "transition_levels": [{"charges": "+1/-1", "above_valence_band_eV": 2.67, "below_conduction_band_eV": 1.24}]}, "structure": {"cell": {"a": 10.202, "b": 7.029, "c": 13.004, "beta": 112.93}, "sites": [["Pb", "4e", 0.0465, 0.1966, 0.4247], ["Pb", "4e", 0.2594, 0.0086, 0.7938], ["Pb", "4e", 0.2724, 0.5085, 0.7688], ["Pb", "4e", 0.3662, 0.7278, 0.0674], ["B", "4e", 0.0398, 0.7396, 0.3585], ["P", "4e", 0.3974, 0.2503, 0.1031], ["O", "4e", 0.0251, 0.126, 0.5983], ["O", "4e", 0.0347, 0.0973, 0.2123], ["O", "4e", 0.1851, 0.7484, 0.8859], ["O", "4e", 0.2098, 0.7202, 0.1639], ["O", "4e", 0.2941, 0.0821, 0.0917], ["O", "4e", 0.3242, 0.1093, 0.5055], ["O", "4e", 0.4323, 0.1417, 0.7141], ["O", "4e", 0.4627, 0.6767, 0.4022]], "relaxed_in": "r²SCAN", "starting_structure": "a measured one from the Crystallography Open Database"}, "ground_state": {"method": "r²SCAN", "program": "our DFT code", "energy_above_hull_meV_per_atom": 0, "magnetic_order": "none"}, "notes_on_the_results": {"notes": ["VASP then ran HSE06 on four of the defect's structures and on the perfect cell, with the atoms held. Those are the states that were stable in r²SCAN or might become so, and the hybrid hasn't tested any other charge. The valence-band top is the perfect cell's highest level, moved by r²SCAN's step from its k-point to the true top, and the gap of 3.9 eV is HSE06's by our DFT code. These values leave out spin–orbit coupling, which narrows the ground state's gap by 0.23 eV.", "As the Fermi level rises through the gap, the defect's charge goes from +1 to −1. (+1/−1) lies 2.67 eV above the valence-band top and 1.24 eV below the conduction-band bottom. It takes more than one electron at once (negative U), and there the charge 0 lies 0.72 eV higher.", "Counting from the valence-band top, the study from r²SCAN's energies, in the same gap, has (+1/−1) at 2.55 eV.", "At a charge of +1, it has 1 O at 1.00 Å. At a charge of −1, it has 2 Pb at 2.06 Å.", "The remaining notes are on the crystal's structure and ground state.", "The ground state's band edges weren't searched for again with spin–orbit coupling, so its gap with that may be too wide."]}, "run_times": {"this_property": ["Our DFT code, r²SCAN single point (56 atoms, 12 k-points): 13 s on 16 vCPUs (Intel Xeon).", "Our DFT code, HSE06 single point with band energies (56 atoms, 9 k-points, bands at 1 k-point): 5.0 min on 32 vCPUs (Intel Xeon).", "Our DFT code, r²SCAN single point with band energies (56 atoms, 24 k-points, bands at 4 k-points): 12 s on 16 vCPUs (AMD EPYC).", "Our DFT code, r²SCAN DFPT Γ-point phonons, permittivity and Born charges with their ground state (56 atoms, 12 k-points, further k-points of its own for the field's response): 3.5 min on 16 vCPUs (AMD EPYC).", "pydefect, finite-size charge corrections, 27 runs: 2 to 4 s each on 4 vCPUs, summing to 62 s.", "Its runs, timed or not, include those on the perfect crystal, and the semilocal search for the defect's structures."]}}